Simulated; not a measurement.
{"formula": "PtF4", "space_group": "Fdd2", "property": "Seebeck coefficient against doping and temperature", "of": {"carriers": "electrons"}, "method": {"name": "Boltzmann equation at a constant relaxation time, on HSE06's bands with spin–orbit coupling, as our own script fitted them to its levels and r²SCAN's", "program": "The DFT code and BoltzTraP2 26.3.1"}, "notes": ["BoltzTraP2 interpolated the bands from 171 k-points that symmetry leaves distinct, and misses further points near the edges by about 2 meV.", "Each mass is that of one parabolic band with as many electrons and the same conductivity or Seebeck coefficient.", "The values without an axis are for grains of all orientations side by side.", "While one sign of carrier conducts, the coefficient depends on how the relaxation time changes with energy, and not on its length. The second set of values has scattering in proportion to the density of states, which in doped crystals missed measurements by more, nearly always falling short, and sometimes had the wrong sign.", "Doping only moves the Fermi level in the static crystal's bands, which is crude at 10²¹ per cm³. Phonon drag and polarons are left out, and whether the crystal can be so doped or so heated isn't calculated.", "The remaining notes are on the crystal's structure and ground state.", "In our tests on compounds of Rh, Ir, Pd, Pt or Au with oxygen or a halogen, the gap in r²SCAN was typically 30 to 50% narrower than HSE06's, which may itself be too wide.", "With spin–orbit coupling a gap in r²SCAN is usually too narrow, so it needn't be nearer the real one than the gap without."], "caution": "Some of these results are doubtful; see the notes after them.", "structure": {"cell": {"a": 9.289, "b": 9.564, "c": 5.739}, "sites": [["Pt", "8a", 0, 0, 0], ["F", "16b", 0.1181, 0.0858, 0.7768], ["F", "16b", 0.1199, 0.0878, 0.2601]], "relaxed_in": "r²SCAN", "starting_structure": "a measured one from the Crystallography Open Database"}, "values": {"net_doping_per_cm3": [1e+18, 1e+19, 1e+20, 1e+21], "seebeck_coefficient_microvolt_per_K": {"300 K": [-789, -591, -393, -197], "600 K": [-832, -634, -435, -234], "900 K": [-850, -652, -454, -253]}, "seebeck_coefficient_with_scattering_by_density_of_states_microvolt_per_K": {"300 K": [-760, -562, -364, -174], "600 K": [-822, -624, -426, -228], "900 K": [-860, -662, -464, -267]}, "seebeck_coefficient_by_axis_microvolt_per_K": {"a": {"300 K": [-800, -601, -403, -207], "600 K": [-842, -644, -445, -244], "900 K": [-858, -660, -461, -260]}, "b": {"300 K": [-799, -600, -402, -207], "600 K": [-838, -639, -441, -239], "900 K": [-854, -656, -457, -256]}, "c": {"300 K": [-766, -568, -369, -172], "600 K": [-809, -610, -412, -211], "900 K": [-831, -633, -434, -234]}}, "conductivity_over_relaxation_time_1e18_per_ohm_m_s": {"300 K": [0.0042, 0.042, 0.42, 4.3], "600 K": [0.0038, 0.038, 0.38, 3.8], "900 K": [0.0033, 0.033, 0.33, 3.2]}, "conductivity_over_relaxation_time_by_axis_1e18_per_ohm_m_s": {"a": {"300 K": [0.0042, 0.042, 0.42, 4.4], "600 K": [0.0041, 0.041, 0.41, 4.1], "900 K": [0.0037, 0.037, 0.36, 3.6]}, "b": {"300 K": [0.0048, 0.048, 0.48, 4.9], "600 K": [0.0046, 0.046, 0.46, 4.6], "900 K": [0.004, 0.04, 0.4, 3.9]}, "c": {"300 K": [0.0038, 0.038, 0.37, 3.6], "600 K": [0.0028, 0.028, 0.28, 2.6], "900 K": [0.0022, 0.022, 0.21, 2.0]}}, "fermi_level_above_the_conduction_band_bottom_eV": {"300 K": [-0.18, -0.12, -0.06, 0.01], "600 K": [-0.4, -0.28, -0.16, -0.03], "900 K": [-0.64, -0.46, -0.28, -0.09]}, "conductivity_mass_in_electron_masses": {"300 K": [6.7, 6.7, 6.6, 6.6], "600 K": [7.3, 7.3, 7.3, 7.5], "900 K": [8.6, 8.6, 8.7, 8.9]}, "seebeck_mass_in_electron_masses": {"300 K": [9.9, 9.9, 9.8, 9.4], "600 K": [6.9, 6.9, 6.8, 6.4], "900 K": [5.3, 5.3, 5.3, 5.0]}, "highest_power_factor_over_relaxation_time_1e10_W_per_m_K2_s": {"300 K": 17, "600 K": 21, "900 K": 20}, "doping_at_that_power_factor_per_cm3": {"300 K": 1e+21, "600 K": 1e+21, "900 K": 1e+21}, "seebeck_coefficient_at_that_power_factor_microvolt_per_K": {"300 K": -197, "600 K": -234, "900 K": -253}, "gap_of_these_bands_eV": 3.33}, "ground_state": {"method": "r²SCAN", "program": "dft", "energy_above_hull_meV_per_atom": 0, "magnetic_order": "none"}, "notes_on_the_results": {"notes": ["The electrons are so heavy that they may hop rather than move in bands, which the calculation assumes.", "The bands are r²SCAN's, corrected by a fit to HSE06's own levels at 55 k-points. Near the edges the fit misses a point that is left out of it by about 2 meV, on average.", "The bands have a gap of 3.33 eV, against a gap of 1.71 eV in r²SCAN with spin–orbit coupling.", "Within 0.3 eV of their bottom, the conduction bands have minima at a point near k = (0.06, 0.3, 0.04) (one valley, with one spin), at Γ (one valley, with one spin, 0.01 eV higher) and at the zone-boundary point k = (1, 1, 0) (one valley, with one spin, 0.26 eV higher). Here k is in the reciprocal axes of the conventional cell. Valleys with a barrier of under 15 meV between them count as one. Where the coupling parts the spins, a valley that is named for a point may lie beside it.", "The highest power factor is sought among the dopings of 10¹⁷ to 10²¹ per cm³ that give the coefficient the carriers' own sign, and leave the Fermi level within 0.5 eV of the gap. At 300, 600 and 900 K it is still rising at one of those limits."], "on_the_method": {"known_error": "In our only tests with gaps over 1 eV in r²SCAN, on three oxides and TiCoSb, whose gaps reach 2.2 eV, it fell short of all 14 measured coefficients, typically by a third."}}, "run_times": {"this_property": ["r²SCAN+SOC single point with band energies, 3 runs (10 atoms, 72 k-points): from 12 s (bands at 35 k-points) to 27 s (bands at 130 k-points) on 16 vCPUs (AMD EPYC), summing to 61 s.", "r²SCAN+SOC single point with band energies, 2 runs (10 atoms, 72 k-points): 18 s (bands at 8 k-points) and 19 s (bands at 4 k-points) on 4 vCPUs (AMD EPYC).", "Gaussian-process model of a hybrid's correction to the bands, 3 runs: 1 to 2 s each on 4 vCPUs (AMD EPYC), summing to 5 s.", "HSE06+SOC single point with band energies, 2 runs (10 atoms, 3×3×3 k-mesh, light settings): 92 s (bands at 20 k-points) and 2.2 min (bands at 27 k-points) on 16 vCPUs (AMD EPYC).", "BoltzTraP2, band interpolation and Boltzmann transport (10 atoms, 18 bands, 171 irreducible k-points): 11 s on 4 vCPUs (AMD EPYC).", "BoltzTraP2, band interpolation and search for valleys (10 atoms, 18 bands, 171 irreducible k-points): 3 s on 4 vCPUs (AMD EPYC).", "Together these used 81 vCPU-minutes."]}}